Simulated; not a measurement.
{"formula": "ZrS2", "space_group": "P-3m1", "property": "relaxed structure and ground state", "method": {"name": "RPBE", "program": "dft", "in_general": "The crystal is relaxed with density functional theory in a plane-wave PAW code, using RPBE, a GGA functional, with spin. DFT starts from a learned potential's guess (PET-MAD or PET-OMat) where that lies near the starting structure, and from the starting structure too where the guess goes far. A few collinear magnetic orders are tried wherever a moment survives, and the relaxation keeps the starting symmetry unless such an order lowers it. All this is at 0 K, for perfectly ordered crystals, without zero-point energy, spin–orbit coupling, a Hubbard U or long-range dispersion forces."}, "caution": "Some of these results are doubtful; see the notes after them.", "structure": {"cell": {"a": 3.72, "c": 7.674}, "sites": [["Zr", "1a", 0, 0, 0], ["S", "2d", "1/3", "2/3", 0.1888]], "relaxed_in": "RPBE", "starting_structure": "a calculated one from the Materials Project", "before_relaxation": {"space_group": "P-3m1", "cell": {"a": 3.691, "c": 6.041}, "sites": [["Zr", "1a", 0, 0, 0], ["S", "2d", "1/3", "2/3", 0.2379]]}}, "values": {"volume_Å3_per_atom": 30.66, "density_g_per_cm3": 2.8, "formation_energy_eV_per_atom": -1.527, "band_gap_eV": 1.28, "least_direct_gap_eV": 1.73, "magnetic_order": "none"}, "notes_on_the_results": {"notes": ["Relaxed ZrS₂: space group P-3m1, 3 atoms in the primitive cell, 30.66 Å³ per atom, 2.80 g/cm³", "Neighbours: Zr has 6 S at 2.59 Å [ZrS₆ octahedron]. S has 3 Zr at 2.59 Å. The shortest Zr–Zr distance is 3.72 Å.", "The strongest bonds, judged by their lengths, form layers, and the shortest contact between those is S–S at 5.24 Å.", "DFT ends in this structure from a learned potential's guess, which lay near the starting structure.", "Formation energy: −1.527 eV per atom, from hcp Zr (space group P6_3/mmc) and orthorhombic S₈ (space group Fddd).", "Magnetism: no moments survive from a start with parallel spins.", "Band gap (RPBE): 1.28 eV, indirect, from Γ to L. The least direct gap is 1.73 eV, at Γ."], "on_the_method": {"caveats": ["Its layers, chains or molecules are all but unbound in this functional, so its volume probably depends on where the relaxation stopped."]}}, "run_times": {"this_calculation": ["RPBE single point (3 atoms, 144 k-points, spin-polarised): 2 s on 4 vCPUs (Intel Xeon).", "RPBE relaxation, 3 runs (3 atoms): from 2 s (108 k-points, 2 steps) to 12 s (144 k-points, 16 steps) on 4 vCPUs (Intel Xeon), summing to 25 s.", "RPBE single point with band energies, 2 runs (3 atoms, 108 k-points): 2 s (bands at 70 k-points) and 2 s (bands at 9 k-points) on 4 vCPUs (Intel Xeon).", "Together these used 2.1 vCPU-minutes."]}}